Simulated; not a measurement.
{"formula": "GeSiSe3", "space_group": "C2/m", "property": "point defect", "of": {"defect": "Se on Ge's site"}, "method": {"name": "r²SCAN+rVV10 supercell at one k-point, searched from several starting structures in PBEsol, corrected for its size, and set against HSE06's band edges", "program": "VASP 6.6.1, with our DFT code for the band edges and the permittivity, and pydefect 0.10.1 for the correction"}, "notes": ["Charges from +2 to −2 were calculated, in a supercell of 50 atoms whose images lie 10.9 Å apart. There, at one mean-value k-point, away from Γ, VASP relaxed 19 defect structures with PBEsol, and then, with r²SCAN+rVV10, the best at each charge that the defect held. A relaxation stops, often at its first step in the second functional, once it is predicted to gain under 4 meV more in the first or 8 meV in the second, and that gain is counted. One that runs out of steps may have up to 50 meV left. The size correction (after Kumagai and Oba) uses a static permittivity of 7.3 to 11.8 by axis.", "Only the nearest neighbours are listed, so longer bonds may be left out."], "caution": "Some of these results are doubtful; see the notes after them.", "values": {"stable_charges": null, "transition_levels": null, "formation_energy_with_fermi_level_at_valence_band_top_eV": null, "formation_energy_with_fermi_level_in_mid_gap_eV": null}, "structure": {"cell": {"a": 11.943, "b": 3.627, "c": 11.646, "beta": 91.08}, "sites": [["Ge", "4i", 0.101, 0, 0.1245], ["Si", "4i", 0.3911, 0, 0.296], ["Se", "4i", 0.1478, 0, 0.5868], ["Se", "4i", 0.312, 0, 0.1205], ["Se", "4i", 0.4155, 0, 0.7193]], "relaxed_in": "r²SCAN+rVV10", "starting_structure": "a calculated one from the Alexandria database"}, "ground_state": {"method": "r²SCAN+rVV10", "program": "our DFT code", "energy_above_hull_meV_per_atom": 63, "magnetic_order": "none"}, "notes_on_the_results": {"notes": ["The band edges are HSE06's, by our DFT code, 1.5 eV apart. Aligned by the mean electrostatic potential, HSE06's valence-band top lies 0.28 eV below r²SCAN+rVV10's, and its conduction-band bottom 0.21 eV above r²SCAN+rVV10's, whose gap is 1.05 eV with the supercell's settings. Unless it is said below, a deep level stays put while those edges move, so its depth changes by that edge's shift.", "The defect's levels aren't settled, since at a charge of +1 and −1 the whole cell rearranged. Started from the same rearrangement, the perfect supercell gains nothing that matters in PBEsol, so the rearrangement is the defect's own, and reaches too far for this cell.", "The study goes on without counting those runs of the defect, so none of the numbers below is settled. As the Fermi level rises through the gap, the defect's charge goes from +1 to 0, then −1, then −2. (+1/0) lies 0.02 eV above the valence-band top and 1.52 eV below the conduction-band bottom. (0/−1) lies 0.41 eV above the valence-band top and 1.13 eV below the conduction-band bottom. (−1/−2) lies 0.41 eV above the valence-band top and 1.13 eV below the conduction-band bottom: its hole traps itself on a pair of Se that were 3.49 Å apart. That comes from the closed shell's own orbital, counted from the band edge, which avoids the self-interaction that spreads such a carrier. This level moves with that edge, so HSE06's shift is no part of its depth.", "At a charge of +1, with one unpaired electron and 75% of the atoms' spin on four Se, it has 3 Se at 2.48 to 2.54 Å, where Ge had 3 Se at 2.52 to 2.58 Å, and lies 0.8 Å off the site. At a charge of 0, it has 4 Se at 2.52 to 2.91 Å and 1 Ge at 3.06 Å, where Ge had 3 Se at 2.52 to 2.58 Å (of which 1 Se is now 3.29 Å away), and lies 1.2 Å off the site, and 4 Se atoms have moved 0.6 to 0.8 Å off their sites. At a charge of −2, it has 1 Se at 2.39 Å and 2 Ge at 2.67 to 2.74 Å, where Ge had 3 Se at 2.52 to 2.58 Å (of which 2 Se are now 3.39 to 3.49 Å away), and lies 0.5 Å off the site, and one Ge atom has moved 1.4 Å off its site. At a charge of −1 the defect has the trapped hole. It is shared by two Se, which close from 3.49 to 3.04 Å and hold 41% and 34% of its orbital. Another bond of 2.89 Å, between one Ge and one Se, shortens by 0.30 Å.", "Formation energy, not settled: 1.32 eV with the Fermi level in mid-gap (2.01 eV at the valence-band top and −0.22 eV at the conduction-band bottom), under the conditions of growth that favour the defect most, with chemical potentials, counted from the elements at 0 K, of −0.42 eV for Se and −0.07 eV for Ge, in equilibrium with solid GeSe from Alexandria and solid GeSe₂ from the Materials Project. Under the conditions that favour it least, it costs 0.13 eV more. Where the energy is below zero, the defect would form until it had moved the Fermi level. These energies put the crystal 63 meV per atom above its competing phases of other formulas, so it is taken as level with them, which narrows the chemical potentials' range or fixes them.", "At a charge of −1 the defect can capture an electron from the conduction-band bottom, which frees 1.13 eV. Its luminescence isn't settled, since its levels aren't, so these numbers are only for information. The atoms then move, by 6.9 amu^½ Å in mass-weighted distance, and give 0.70 eV to phonons, so the emission peaks at 0.43 eV. Of that relaxation, 0.16 eV is the correction for the cell's size, mostly for the ions' polarisation beyond it. The motion and its forces are only those within the cell. By the forces that set off that motion, the phonons' mean energy is 20 meV, and so the Huang–Rhys factor is 34. That makes the band 0.28 eV wide at half its height in the cold, and 0.46 eV at 300 K. The two states' parabolas cross 0.07 eV up, which is the classical barrier to capture without light. Any error in HSE06's gap passes into these energies.", "At a charge of +2, +1, −1 and −2 at least one starting structure didn't settle, or rearranged the whole cell, and is left out. (+1/0) lies inside r²SCAN+rVV10's own valence band, and is in the gap only if it really stays put while that edge moves to HSE06's.", "These further numbers aren't settled. States at a charge of +1 and −1 aren't counted, since the whole cell rearranged. If they are counted, then by r²SCAN+rVV10's own states, at +2, +1, 0, −1 and −2, without the trapped one, the uncounted state at a charge of +1 misses being stable by 0.08 eV, and the uncounted state at a charge of −1 misses being stable by 0.28 eV. A carrier in a wide orbital is counted from its band edge there, and moves with it from r²SCAN to HSE06. The energy of so spread a hole depends on the cell. At its one k-point, the perfect crystal's highest filled level lies 0.33 eV below the valence-band top.", "The remaining notes are on the crystal's structure and ground state.", "At its size, the gap in r²SCAN+rVV10 is typically 20 to 40% too narrow, by our tests, and can be under half the real one."], "on_the_method": {"known_error": "This sort of defect wasn't checked systematically, but donors' levels deeper than 0.1 eV were 0.4 eV from measured ones on average, and anion vacancies' 0.6 eV; formation energies were 0.5 eV off for Schottky and Frenkel pairs, nearly all in halides, and a like calculation of neutral oxygen vacancies was 0.8 eV off."}}, "run_times": {"this_property": ["Our DFT code, r²SCAN single point, 2 runs (10 atoms): 9 s (48 k-points) and 18 s (160 k-points) on 4 vCPUs (Intel Xeon 6975P-C).", "Our DFT code, r²SCAN single point with band energies, 3 runs (10 atoms, 48 k-points): from 9 s (bands at 10 k-points) to 17 s (bands at 31 k-points) on 4 vCPUs (Intel Xeon), summing to 42 s.", "Our DFT code, HSE06 single point with band energies (10 atoms, 96 k-points, bands at 2 k-points): 35 min on 16 vCPUs (AMD EPYC).", "Our DFT code, r²SCAN single point with band energies (10 atoms, 96 k-points, bands at 4 k-points): 15 s on 4 vCPUs (AMD EPYC).", "Our DFT code, r²SCAN DFPT Γ-point phonons, permittivity and Born charges with their ground state (10 atoms, 96 k-points, 324-point k-mesh for the density and further k-points of its own for the field's response): 1.9 min on 16 vCPUs (AMD EPYC).", "pydefect, finite-size charge corrections, 28 runs: 2 to 5 s each on 4 vCPUs, summing to 67 s.", "Its runs, timed or not, include those on the perfect crystal, and any on an element, but not those behind its hull of competing phases."]}}